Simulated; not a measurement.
{"formula": "Y3InC", "space_group": "Pm-3m", "property": "surface energy and work function", "of": {"face": "(1 1 0)", "termination": "half a plane of Y, with YInC at 1.74 Å beneath it as cut"}, "method": {"name": "r²SCAN on a slab", "program": "dft", "known_error": "In our r²SCAN tests, work functions were 0.2 eV too low on average and up to 0.7 (37 faces of 16 crystals), and five elements' mean surface energies within 21% of measurement; compounds' are untested."}, "notes": ["The surface stress is rough: in our test on one face of a metal, it went from 0.8 to 1.9 N/m with the mesh and the thickness.", "The cut leaves half of one plane on each side, and a face that ends in a whole plane can have very different values.", "The cut breaks 23.4 Y–Y (3.48 Å), 17.5 Y–In (3.48 Å) and 5.8 Y–C (2.46 Å) bonds per nm², for the two new faces together.", "The slab is bare and stoichiometric. A learned potential (PET-OMat) chose its cut and starting positions, from which r²SCAN relaxed it. A reconstruction may have been missed, and no other thickness was tried."], "caution": "The crystal's structure or ground state is in some doubt; see the notes after the results.", "structure": {"cell": {"a": 4.919}, "sites": [["Y", "3c", 0, 0.5, 0.5], ["In", "1a", 0, 0, 0], ["C", "1b", 0.5, 0.5, 0.5]], "relaxed_in": "r²SCAN", "starting_structure": "a calculated one from the Materials Project", "slab": {"atoms": 20, "thickness_A": 13.9, "surface_cell": {"a": 4.92, "b": 6.96, "gamma": 90.0}}}, "values": {"surface_energy_J_per_m2": 1.4, "work_function_eV": 2.27, "tensile_surface_stress_averaged_over_directions_N_per_m": 0.8, "outer_atoms_move_out_from_slab_middle_A": {"Y": -0.46}}, "ground_state": {"method": "r²SCAN", "program": "dft", "energy_above_hull_meV_per_atom": 0, "magnetic_order": "none"}, "notes_on_the_results": {"notes": ["The remaining notes are on the crystal's structure and ground state.", "The ground state's bands, in r²SCAN, touch or overlap only slightly, and that functional can close a real gap."]}, "run_times": {"this_property": ["The learned potential PET-OMat, first guess at the structure, which DFT may not use (5 atoms): 11 s on 4 vCPUs (Intel Xeon).", "The learned potential PET-OMat, screening and relaxations of candidate slabs, 3 runs (at most 112 atoms): from 24 s (1 face) to 1.8 min (7 faces) on 16 vCPUs (Intel Xeon), summing to 2.9 min.", "r²SCAN relaxation in a fixed cell, 3 runs (cell with vacuum, 5 steps): from 16 s (15 atoms, 64 k-points) to 44 s (20 atoms, 48 k-points) on 16 vCPUs (AMD EPYC), summing to 95 s.", "r²SCAN single point, 4 runs: from 14 s (5 atoms, 1,694 k-points) to 32 s (5 atoms, 1,672 k-points) on 4 vCPUs (AMD EPYC), summing to 1.8 min.", "r²SCAN single point, 2 runs (cell with vacuum): 36 s (25 atoms, 64 k-points) and 45 s (20 atoms, 88 k-points) on 16 vCPUs (AMD EPYC).", "Together these used 1.7 vCPU-hours.", "These runs were for 3 cuts of its faces together."]}}